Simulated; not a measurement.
{"formula": "MnNi3", "space_group": "R-3m", "property": "magnetic moments under pressure", "method": {"name": "r²SCAN, from cells of slightly less and more volume with the shape and atoms relaxed, at 0 K", "program": "dft", "known_error": "In our tests of r²SCAN on three strongly magnetic metals, the net moment's fall with pressure was within 12% of the measured one in two of them, but three times too small in YFe₂, and in 29 crystals whose d ln m/d ln V was 1 or more, another meta-GGA found no magnetic order in half, and typically differed by a factor of two in the rest."}, "notes": ["The remaining notes are on the crystal's structure and ground state.", "r²SCAN can give a metal moments that are too large, or that the real one lacks, and can choose the wrong order."], "values": {"log_moment_slope_with_log_volume": 0.47, "hydrostatic_bulk_modulus_GPa": 186}, "structure": {"cell": {"a": 5.021, "c": 18.431}, "sites": [["Mn", "3a", 0, 0, 0], ["Mn", "6c", 0, 0, 0.2205], ["Ni", "9e", 0.5, 0, 0], ["Ni", "18h", 0.1624, 0.8376, 0.5561]], "relaxed_in": "r²SCAN", "starting_structure": "a calculated one from the Alexandria database"}, "ground_state": {"method": "r²SCAN", "program": "dft", "energy_above_hull_meV_per_atom": 24, "magnetic_order": "ferromagnetic"}, "notes_on_the_results": {"notes": ["With 2% less and more volume (steps of 0.02 in ln V), and the shape and atoms relaxed, in the same magnetic order, the pressure changes by +3.95 and −3.51 GPa, which is a bulk modulus of 186 GPa. Each 1% of volume changes a by 0.34% and c by 0.32%.", "The integral of the spin density's size, which is 1.60 μB per atom, changes by −0.87% when squeezed and by +1.03% when stretched, so d ln m/d ln V is 0.47. The net moment changes by −0.040 and +0.055 μB per formula unit.", "The remaining notes are on the crystal's structure and ground state.", "The crystal lies 24 meV per atom above another structure of this formula, a measured one (COD 1523338) in space group Pm-3m."]}, "run_times": {"this_property": ["r²SCAN relaxation in a fixed cell, 7 runs (12 atoms, 700 k-points, spin-polarised): from 11 s (1 step) to 47 s (3 steps) on 16 vCPUs, summing to 3.1 min."]}}